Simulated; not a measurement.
{"material": "amorphous Hf₇₅Ti₁₆Sr₉ oxide", "nominal_atomic_percent": {"Hf": 25.77, "O": 65.64, "Sr": 3.09, "Ti": 5.5}, "how_its_cells_were_made": "The learned potential PET-MAD-S 1.6 cooled 6 melts of about 101 atoms (starting temperature 4100 to 4400 K) at 91 to 96 K/ps, with its pressure corrected to DFT's, to 45% of their starting temperature, and then to 300 K in a few ps. VASP, in r²SCAN+rVV10 without spin, then relaxed each glass's atoms and volume at 0 K. Springs kept the hot anions from pairing. So fast a quench leaves more disorder than a real glass has, and the composition may really crystallise or unmix.", "cell": "Number 3 of 6. One cell's values scatter about the glass's.", "atoms_in_the_cell": {"Hf": 26, "O": 67, "Sr": 3, "Ti": 6}, "structure": {"method": "A learned potential's quench, last relaxed in r²SCAN+rVV10 by our DFT code.", "cubic_cell_side_angstrom": 10.762, "positions_angstrom": {"Hf": [[8.58, 8.89, 9.75], [4.99, 10.63, 6.15], [10.51, 6.79, 4.58], [9.1, 3.51, 2.53], [5.58, 5.62, 8.88], [8.38, 6.15, 7.8], [10.5, 5.94, 1.2], [7.46, 3.08, 10.29], [2.09, 1.38, 6.52], [0.38, 0.34, 3.98], [2.66, 1.47, 1.21], [5.48, 10.58, 0.78], [0.04, 8.93, 6.97], [10.21, 3.35, 6.13], [4.37, 2.44, 9.13], [1.72, 3.62, 3.78], [8.63, 0.3, 1.82], [7.25, 5.1, 4.99], [3.6, 4.69, 0.74], [7.97, 0.85, 7.91], [2.9, 9.87, 9.38], [4.46, 6.19, 3.51], [7.63, 1.84, 4.73], [3.68, 9.6, 3.57], [4.84, 3.27, 5.99], [0.63, 9.08, 1.35]], "O": [[3.76, 7.8, 4.43], [9.07, 1.64, 6.27], [8.88, 3.72, 4.66], [9.73, 8.66, 5.26], [6.86, 3.36, 6.02], [3.79, 6.22, 10.02], [7.9, 4.46, 1.04], [4.84, 8.92, 1.91], [2.02, 0.6, 8.4], [1.54, 5.73, 8.48], [0.72, 10.6, 6.0], [5.19, 4.56, 2.16], [5.09, 5.02, 5.04], [4.15, 0.59, 2.21], [6.74, 0.79, 6.29], [0.35, 7.33, 2.62], [5.27, 2.05, 4.36], [4.06, 0.75, 10.33], [2.72, 2.98, 10.45], [0.99, 7.41, 5.99], [6.3, 8.97, 6.56], [10.26, 4.53, 10.32], [4.21, 9.8, 7.82], [6.67, 5.82, 6.87], [0.46, 4.82, 5.05], [3.63, 6.55, 1.75], [7.39, 0.28, 3.36], [9.57, 10.31, 8.27], [0.84, 2.86, 7.74], [1.71, 9.78, 3.02], [3.29, 3.16, 2.25], [4.47, 4.19, 7.84], [7.47, 4.77, 9.12], [5.39, 9.95, 4.39], [9.83, 4.73, 7.61], [0.26, 4.13, 2.32], [10.02, 9.92, 2.73], [9.54, 7.76, 8.24], [2.61, 8.4, 0.21], [7.14, 10.01, 8.91], [3.13, 0.14, 5.2], [8.79, 6.27, 5.66], [4.67, 7.15, 7.9], [2.74, 5.28, 3.87], [0.72, 2.16, 5.08], [1.69, 5.57, 0.47], [9.05, 5.68, 2.86], [4.17, 1.65, 7.2], [7.09, 3.3, 3.26], [8.66, 7.15, 0.72], [4.91, 9.1, 10.11], [6.29, 1.88, 9.03], [9.83, 9.97, 0.24], [0.24, 7.55, 10.71], [7.09, 7.4, 8.98], [6.63, 6.54, 3.42], [2.87, 3.15, 5.5], [1.62, 10.71, 0.34], [8.89, 2.11, 0.91], [8.79, 2.27, 9.02], [9.48, 1.61, 3.41], [1.63, 8.51, 8.52], [1.35, 1.61, 2.72], [5.2, 3.97, 10.28], [7.35, 9.88, 0.75], [6.16, 1.86, 1.1], [6.02, 6.6, 0.46]], "Sr": [[7.43, 8.76, 4.43], [0.03, 1.19, 9.7], [2.92, 6.16, 6.41]], "Ti": [[4.49, 7.65, 0.55], [7.44, 6.14, 1.62], [5.38, 2.73, 2.61], [5.74, 8.6, 8.19], [1.84, 6.97, 9.9], [0.42, 4.38, 8.82]]}}, "density": {"method": "The volume that VASP's r²SCAN+rVV10 gave after the learned potential's quench.", "known_error": "It was 4% from the measured density (root mean square) in 45 oxide glasses and dense films.", "g_per_cm3": 8.34}, "thermal_conductivity": {"method": "Calculated by the harmonic theory of Allen and Feldman, in r²SCAN+rVV10 without spin, by our plane-wave PAW DFT code. That relaxed the cell's atoms again at its volume, to 0.003 eV/Å, and found its force constants by perturbation theory, at 500 eV and Γ. They were interpolated to 4×4×4 wavevectors, with the long-ranged forces of the Born charges. A mode's diffusivity sums its couplings to the others by the heat flux, and we gave that sum's delta function a Gaussian's standard deviation of 1.1 meV, which is four spacings of the lower half of the modes. The modes have Bose–Einstein statistics, and the structure is frozen at every temperature. Anharmonicity, the long free paths of sound waves, any electrons' heat and a film's interfaces are left out.", "known_error": "It usually reads low, and it failed its check on films. For about 55 bulk oxide glasses at room temperature, it gave a median 0.8 of the measured value, and 0.65 to 1.1 for eight in ten. About a quarter of those were measured as diffusivities, which we multiplied by our own heat capacities. For 19 oxide and nitride films the median was 0.8 too, but that range was 0.5 to 1.6, and it predicted the changes between one laboratory's films no better than assuming none. In–Zn and In–Ga–Zn oxides read 0.45 to 0.75, and no oxide of Hf or Zr could be checked. Other temperatures are nearly unchecked, and the cold values can be much lower still, as Si₃N₄'s was at 100 K.", "at_300_k_w_per_m_k": 0.849, "along_x_y_and_z_at_300_k_w_per_m_k": [0.85, 0.852, 0.844], "by_temperature_w_per_m_k": {"100 K": 0.406, "150 K": 0.568, "200 K": 0.693, "250 K": 0.784, "300 K": 0.849, "400 K": 0.93, "500 K": 0.975, "600 K": 1.0}}, "dielectric_response": {"method": "Perturbation theory in r²SCAN+rVV10 by our DFT code, on a shifted 2×2×2 mesh, with the ions' part from the harmonic modes at Γ. One soft mode can dominate that part in a cell.", "known_error": "These weren't themselves checked against measurements. In 356 oxide cells both constants were a median 2% above those of a method in VASP, whose static constant erred by about 25% against measured oxides. That one was 1.6 to 1.8 times too high for five of nine films with much La or Zr, and only 0.4 to 0.6 of the four highest measured constants, those of Nb₂O₅, SrTa₂O₆, LaLuO₃ and a bismuth borate.", "electronic_dielectric_constant": 4.49, "static_dielectric_constant": 20.5, "mean_born_charges_e": {"Hf": 5.02, "O": -2.49, "Sr": 2.73, "Ti": 4.72}}, "run_times": ["r²SCAN+rVV10 relaxation, perturbation theory with a field and Allen–Feldman sums in our DFT code (102 atoms): 889 s on 16 vCPUs (AMD EPYC)."]}